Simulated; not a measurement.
{"step": "CH3CH2OH* → CH3CH2O* + H*", "covered_by": "(EtCp)*, 4 in the cell, or 2.3 a nm²", "abbreviations": {"EtCp": "ethylcyclopentadienyl, C7H9"}, "face": "Mo(110)", "about": "Part of a network of reactions for the thermal atomic layer deposition of Mo on itself. The slab was cut from the crystal at rev-vdW-DF2's lattice (a = 3.149 Å), and is 6.7 Å thick, with its lowest 50% of atoms held. In rev-vdW-DF2's tests of this slab with Cl, CO and an adatom, a finer k-mesh than the energies' moved an energy of adsorption by up to 0.03 eV (1.5%), a wider cell (where the site was the same) by 0.02 eV (0.8%), and more held layers by 0.02 eV (0.9%), where the percentages are of those energies' mean size. ", "method": "Plane-wave PAW DFT in our DFT code. rev-vdW-DF2 made the structures and vibrations, from starts that learned potentials proposed, and r²SCAN+rVV10, optB88-vdW and RPBE are single points on those structures. optB88-vdW is close kin to rev-vdW-DF2, so their agreement shows little. RPBE has no dispersion, so it binds large fragments too weakly, to the slab and to each other. A star marks what is adsorbed. Energies are electronic, with no zero-point energy unless they say so. PET-MAD ran with D3 dispersion. The slab is Mo100, with its lowest 50 atoms held, in a cell of 1.75 nm² by 25 Å, with a dipole correction. Its k-mesh is 2×2 shifted for structures and 3×3 for energies, which are extrapolated from a Gaussian smearing of 0.2 eV. Each energy had a search for lower electronic states. rev-vdW-DF2's also tested for a magnet, and the other methods have spin only where it found one. In a bond or a structure the slab's atoms are marked (s) and the layer's (l), and z is from the slab's highest atom under the layer alone. Atoms count as bonded within 1.22 times the sum of their covalent radii plus 0.1 Å, and hollows of different stacking aren't told apart. Wavenumbers are with the slab held still, so by the reduced mass the stretch of a bond to one of its atoms is too low, by up to about half where that atom is much the lighter. The layer is held still too, so the stretch of a heavy atom's bond to one of its light atoms can be several times too low. The layer's copies are spectators, and whatever the equation names is added to them. Every structure has that same count, which stay whole on the slab but are arranged anew, and its energy is taken against the layer alone, as its own search arranged it, which needn't be the lowest way. What is added can squeeze the spectators into the rest of a small cell, which can cost more than on a wide face at this coverage. Only a metal atom that is added, bare or in a complex, may bond to spectators, and not if one of its ligands is their like. Any other bond to one counts as another species, and so as another step. Whether such a layer would form, or last at a process's temperature, isn't tested here. Each reactant and product is at its lowest found, in a cell of its own with the whole layer.", "the_layer_alone_in_rev-vdW-DF2": {"copies_by_their_bonds": {"C to 1 Mo; C to 2 Mo (×4)": 3, "C to 1 Mo (×2); C to 2 Mo; C to 3 Mo (×2)": 1}}, "search": "The learned potential PET-MAD began 18 scans and 40 guesses with the bonds half made, tried tops in 64 further arrangements of the spectators, and refined the lowest. DFT tried 3 of its lowest paths, and a lower one may exist. Moves between sites, of the spectators too, are taken to be faster than the step.", "known_errors": ["Against 15 barriers of small molecules on Ru, Rh, Ir and NiAl, derived from measurements (three are those of functionals that match molecular beams, one of them RPBE), the mean absolute error was 0.41 eV (46% of the mean size) in rev-vdW-DF2, 0.50 (55%) in r²SCAN+rVV10, 0.35 (39%) in optB88-vdW and 0.16 (18%) in RPBE. On average rev-vdW-DF2 put the 7 from the gas 0.56 eV (77%) too low, the 5 splittings on the surface 0.29 eV (31%) too low and the 3 recombinations 0.28 eV (22%) too high. In rev-vdW-DF2, 29 differences between them of over 0.2 eV (0.87 on average) were 58% off, and 86% had the right sign. So rev-vdW-DF2 missed our pass mark (0.2 eV and 25%, with differences under 50% off and 85% right in sign). RPBE met it. Trends between faces are barely tested. No measured case had a halogen, a precursor or a large ligand, or was on Mo or a silicide.", "That check is of clean faces. Among spectators only two values were checked, water's binding among O on Ru and CO's barrier to burning among O on Rh (with 0.44 of a layer, against the measured 0.5), and the mean absolute error was 0.18 eV (20% of the mean size) in rev-vdW-DF2, 0.33 (37%) in r²SCAN+rVV10, 0.18 (21%) in optB88-vdW and 0.27 (30%) in RPBE. These are too few for a pass.", "A lower arrangement may exist. A fragment that is no step's reactant has seldom had such a start.", "Of 161 random states and tops on covered faces, a search twice as long from another seed found one lower by over 0.1 eV for 29 (18%), by 1.12 eV at most, and only a higher one for 25. It found one for 1 of the 2 that had none.", "In 14 random cases with no spin in the narrower cells, VASP's r²SCAN+rVV10 gave the saddles' heights over their two ends within 0.008 eV of this program's on average (1.0% of their mean size), and 0.04 eV at worst."], "outcome": "The top is a saddle that was converged on DFT's forces, with a negative curvature along its mode. DFT relaxations from its two sides gave the structures before and after it. Those could stop at 0.05 eV/Å, so either may be a shelf and no true minimum.", "top_above_the_reactants_eV": {"covered": {"rev-vdW-DF2": 0.16, "r²SCAN+rVV10": 0.17}, "clean": {"rev-vdW-DF2": 0.24, "r²SCAN+rVV10": 0.26, "optB88-vdW": 0.26, "RPBE": 0.29}}, "top_above_the_free_molecule_eV": {"covered": {"rev-vdW-DF2": -0.32, "r²SCAN+rVV10": -0.38, "optB88-vdW": -0.45, "RPBE": 0.88, "range": "1.33 eV, 262% of their mean size (0.13 eV without RPBE)", "signs": "differ, but only by RPBE's"}, "clean": {"rev-vdW-DF2": -0.69, "r²SCAN+rVV10": -0.82, "optB88-vdW": -0.7, "RPBE": 0.15}}, "top_above_the_products_eV": {"covered": {"rev-vdW-DF2": 1.91, "r²SCAN+rVV10": 2.11, "optB88-vdW": 1.95, "RPBE": 1.65, "range": "0.46 eV, 24% of their mean size (0.20 eV without RPBE)"}, "clean": {"rev-vdW-DF2": 1.84, "r²SCAN+rVV10": 1.98, "optB88-vdW": 1.89, "RPBE": 1.69}}, "reaction_energy_eV": {"covered": {"rev-vdW-DF2": -1.75, "r²SCAN+rVV10": -1.93, "optB88-vdW": -1.82, "signs": "agree"}, "clean": {"rev-vdW-DF2": -1.61, "r²SCAN+rVV10": -1.72, "optB88-vdW": -1.63, "RPBE": -1.41}}, "rise_of_the_top_from_the_clean_face_eV": {"rev-vdW-DF2": 0.37, "r²SCAN+rVV10": 0.44, "optB88-vdW": 0.25, "RPBE": 0.74, "range": "0.49 eV, 109% of their mean size (0.19 eV without RPBE)", "signs": "agree"}, "rates": {"about": "By transition-state theory, at kT/h over the highest in free energy of the top and the two sides, with no tunnelling, diffusion or count of equivalent paths. Where two fragments meet, a constant is per site, and is to be multiplied by both coverages. The adsorbate's atoms vibrate harmonically on a rigid slab, with imaginary modes and those under 50 cm⁻¹ raised to that, which understates the entropy of what is loosely bound. They leave out the layer's own vibrations and the entropy of its arrangements.", "°C": [200, 300, 400], "forward": {"rev-vdW-DF2_zero_point_change_to_the_top_eV": -0.16, "rev-vdW-DF2_prefactor_over_the_top_at_300_°C_per_s": "3.2e+11", "log10_rate_constant_per_s": {"rev-vdW-DF2": [11.5, 11.5, 11.6], "r²SCAN+rVV10": [11.4, 11.4, 11.5], "optB88-vdW": [11.9, 11.8, 11.8], "RPBE": [8.0, 8.6, 9.1], "range": [3.9, 3.2, 2.7], "range_without_RPBE": [0.5, 0.4, 0.3]}}, "backward": {"rev-vdW-DF2_zero_point_change_to_the_top_eV": -0.05, "rev-vdW-DF2_prefactor_over_the_top_at_300_°C_per_s": "1.6e+13", "log10_rate_constant_per_s": {"rev-vdW-DF2": [-6.6, -3.1, -0.6], "r²SCAN+rVV10": [-8.7, -4.8, -2.1], "optB88-vdW": [-7.0, -3.5, -0.9], "RPBE": [-3.9, -0.8, 1.3], "range": [4.8, 4.0, 3.4], "range_without_RPBE": [2.1, 1.7, 1.5]}}, "from_the_gas": {"about": "Of an ideal gas that is trapped at every collision, and then either leaves or takes this step, on 15 sites a nm². It assumes a free way to where the path begins, which may be a ready hole in the layer, so the real chance may be orders of magnitude lower.", "collisions_per_site_and_s_at_10_Pa": [12000.0, 11000.0, 10000.0], "log10_chance_per_collision_if_the_way_in_is_free": {"rev-vdW-DF2": [-0.2, -0.6, -1.0], "r²SCAN+rVV10": [-0.1, -0.3, -0.6], "optB88-vdW": [0.0, -0.1, -0.3], "RPBE": [-12.6, -11.1, -10.0], "range": [12.6, 11.0, 9.7], "range_without_RPBE": [0.2, 0.5, 0.7]}}}, "in_rev-vdW-DF2": {"apart": {"CH3CH2OH*": "it lies clear of the slab", "CH3CH2O*": "O to 3 Mo", "H*": "H to 3 Mo"}, "along_the_path": {"before": {"eV_against_the_top_on_the_structures_mesh": -0.22, "parting_O8–H9_Å": 1.01, "bonded": "O to 2 Mo"}, "top": {"eV_against_the_top_on_the_structures_mesh": 0.0, "parting_O8–H9_Å": 1.23, "bonded": "O to 2 Mo; H to 2 Mo"}, "after": {"eV_against_the_top_on_the_structures_mesh": -1.78, "parting_O8–H9_Å": 2.72, "bonded": "O to 3 Mo; H to 3 Mo"}}, "at_the_top": {"bonds_to_the_slab_Å": {"O8–Mo(s)": [2.33, 2.33], "H9–Mo(s)": [2.14, 2.15]}, "own_bonds_Å": {"C1–H2": 1.1, "C1–H3": 1.1, "C1–H4": 1.1, "C1–C5": 1.51, "C5–H6": 1.1, "C5–H7": 1.1, "C5–O8": 1.45, "O8–H9": 1.23}, "bader_charge_e": -0.4, "bader_charges_e": {"C1": 0.02, "H2": 0.01, "H3": 0.0, "H4": 0.0, "C5": 0.47, "H6": 0.01, "H7": 0.0, "O8": -1.09, "H9": 0.19}, "work_function_eV": {"the_layer_alone": 3.34, "with_it": 3.26}, "wavenumbers_cm-1": "1242i 79 116 150 162 176 259 275 416 728 784 835 1000 1060 1121 1254 1272 1337 1352 1418 1425 1448 2911 2942 2946 3010 3041", "to_the_nearest_spectators_Å": ["H3–H(l) 1.95", "H7–H(l) 2.11", "H9–C(l) 2.26"], "structure_Å": "C1 0.00 0.00 3.54; H2 -0.37 -0.85 2.94; H3 -0.66 0.86 3.35; H4 -0.07 -0.27 4.61; C5 1.44 0.31 3.18; H6 1.76 1.26 3.64; H7 2.11 -0.49 3.53; O8 1.63 0.43 1.75; H9 2.78 0.37 1.34; Mo(s) 1.90 -0.93 -0.12; Mo(s) 0.92 1.68 -0.09; Mo(s) 3.78 1.70 -0.02; H(l) -1.25 2.43 2.37; H(l) 1.21 -2.31 2.98; C(l) 4.15 2.00 2.12"}}, "notes": ["CH3CH2OH* is bound differently on the clean face (O to 2 Mo), so the two faces' values are of unlike states.", "Some of the clean face's values are from a cell of another width.", "In RPBE the reactant lies above the free molecule at this structure, so barriers and rates from that state mean little there."], "doubts": ["The barrier to getting through the layer from the gas has no estimate here, and may be what limits this step."], "run_times": ["a search for a fragment's layers with the learned potential PET-MAD (244 atoms): 8,285 s on 16 vCPUs (AMD EPYC).", "anneals by molecular dynamics, and relaxations with a learned potential, and not DFT (164 atoms): 132 s on one shared H100.", "relaxations with a learned potential, and not DFT (164 atoms): 2 s on one shared H100.", "rev-vdW-DF2 relaxation of a slab in our DFT code, 4 runs (164 atoms): 325 to 925 s each on 16 vCPUs (AMD EPYC).", "a run of our DFT code that needed more memory, 2 runs (164 to 173 atoms): 347 to 372 s each on 16 vCPUs (AMD EPYC).", "rev-vdW-DF2 single point on a slab in our DFT code, with a search for lower electronic states, 2 runs (164 to 173 atoms): 287 to 299 s each on 32 vCPUs (AMD EPYC).", "a search for a fragment's poses with the learned potential PET-MAD (109 atoms): 485 s on 16 vCPUs (AMD EPYC).", "a search for a step's saddles with the learned potential PET-MAD, 2 runs (109 to 173 atoms): 1,550 to 2,611 s each on 16 vCPUs (AMD EPYC, Intel Xeon).", "a search for a fragment's poses among spectators with the learned potential PET-MAD (173 atoms): 835 s on 16 vCPUs (AMD EPYC).", "rev-vdW-DF2 search for a saddle and its ends in our DFT code, with the learned potential PET-MAD choosing the steps (173 atoms): 2,589 s on 16 vCPUs (AMD EPYC).", "rev-vdW-DF2 single point on a slab in our DFT code, with a search for lower electronic states, 2 runs (164 atoms): 218 to 1,869 s each on 16 vCPUs (Intel Xeon).", "r²SCAN+rVV10 single point on a slab in our DFT code, with a search for lower electronic states, 2 runs (164 to 173 atoms): 316 to 633 s each on 16 vCPUs (AMD EPYC, Intel Xeon).", "optB88-vdW single point on a slab in our DFT code, with a search for lower electronic states, 2 runs (164 to 173 atoms): 137 to 138 s each on 16 vCPUs (AMD EPYC).", "RPBE single point on a slab in our DFT code, with a search for lower electronic states, 2 runs (164 to 173 atoms): 128 to 348 s each on 16 vCPUs (AMD EPYC, Intel Xeon).", "rev-vdW-DF2 force constants of an adsorbate by finite differences in our DFT code, 2 runs (173 atoms): 1,424 to 1,463 s each on 16 vCPUs (AMD EPYC, Intel Xeon)."]}